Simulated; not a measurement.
{"formula": "MnInF3", "space_group": "Ama2", "property": "magnetic ground state among collinear orders", "method": {"name": "r²SCAN+U (U = 1.7 eV on Mn)", "program": "dft", "known_error": "On oxides and halides with a U in our tests, it told rightly whether a magnet has a net moment or is an antiferromagnet in 158 of 184, missed measured ordered moments by 0.3 μB on average, and gave an order to 10 of 11 that really have none. Its competing phases and elements may have used any of our builds. Put on one zero, their energies agreed within 0.13 meV per atom in nine of ten, but about one magnetic run in fifty ended in another state."}, "notes": ["The moments are spins alone, and a site's is that within a sphere whose radius is about 0.4 of its atom's shortest bond.", "A label such as F1 counts that element's sites, in the structure's order.", "In our tests on five chlorides and bromides, the gap in r²SCAN with a U was up to 1.5 eV too narrow. We have tested no fluoride, whose gap may be several eV too narrow."], "caution": "Some of these results are doubtful; see the notes after them.", "structure": {"cell": {"a": 4.039, "b": 13.65, "c": 6.732}, "sites": [["Mn", "4b", 0.25, 0.0995, 0], ["In", "4b", 0.25, 0.3737, 0.0018], ["F", "4b", 0.25, 0.1149, 0.2984], ["F", "4b", 0.25, 0.2266, 0.8555], ["F", "4b", 0.25, 0.4398, 0.4938]], "relaxed_in": "r²SCAN+U (U = 1.7 eV on Mn)", "starting_structure": "a calculated one from the Alexandria database"}, "values": {"magnetic_order": "antiferromagnetic", "kind_of_order_is_decided_in_this_method": true, "net_moment_μB_per_formula_unit": 0.0, "site_moments_μB": {"Mn": [4.09, -4.09], "F1": [0.04, -0.04], "F2": [0.04, -0.04]}, "list_of_orders": [{"order": "the ground state's order (spins opposed in half of the Mn–Mn pairs at 3.39 Å, all at 4.05 Å, half at 5.68 Å and none at 6.73 Å)", "energy_meV_per_magnetic_atom": -7.0}, {"order": "spins opposed in half of the Mn–Mn pairs at 3.39 Å, all at 4.05 Å, half at 5.68 Å and all at 6.73 Å", "energy_meV_per_magnetic_atom": -6.9}, {"order": "parallel spins", "energy_meV_per_magnetic_atom": 0}, {"order": "spins opposed in all of the Mn–Mn pairs at 3.39 Å, none at 4.05 Å, none at 5.68 Å and none at 6.73 Å", "energy_meV_per_magnetic_atom": 0.1}]}, "ground_state": {"method": "r²SCAN+U", "program": "dft", "energy_above_hull_meV_per_atom": 126}, "notes_on_the_results": {"notes": ["By their coarse meshes of k-points, the list's energies can be several meV off.", "In a separate calculation of its elastic constants at 0 K, a strain lowered the structure's energy, so it came out mechanically unstable. These values are for it undistorted.", "Another structure of this formula, one from the Materials Project in space group R3m, lies 72 meV per atom below the crystal.", "Spins are opposed in half of the Mn–Mn pairs at 3.39 Å and in all at 4.04 Å. The spins form (100) layers 2.0 Å apart, two up and two down. The pairs that F bridges at over 140° are Mn–F–Mn at 4.04 Å (150°), all opposed.", "This is the lowest state found from eight collinear starts. The list's distances and energies, per Mn, are from rougher runs with fewer k-points, on the structure relaxed from parallel spins. With the two compared states relaxed and with the full k-points, this state lies 7.2 meV per Mn below parallel spins. The list leaves out further states, from +0.2 up."]}}